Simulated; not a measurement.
{"material": "amorphous SiO₂/largely crystalline HfO₂ with an oxide layer of 50% Y and 50% Zr", "family": "dipole layers between amorphous silica and largely crystalline hafnia", "design": {"dopant": "Y", "codopant": "Zr", "share": 50}, "added_cations_1e14_per_cm2": {"Y": 3.63, "Zr": 3.63}, "method": "Learned potentials made this structure. NEP89 quenched the two films, and PET-MAD relaxed them, and then, with every mass set to 25 u, melted the middle of the stack at 5000 K, held it at 3200 K for 4.5 ps, cooled it to 1400 K in 9 ps and then to 100 K, and relaxed it. r²SCAN at 500 eV (PAW, Γ point, dipole correction) then relaxed it for up to 12 steps, towards 0.12 eV/Å. Atoms tagged 0 stayed where the potentials put them, and those tagged 2 moved as one body. The undoped stacks' and crystalline oxides' values were calculated beforehand in the DFT code, with the same PAW files. A threshold shift is the vacuum step of a blank, which is the same stack with a layer of HfO₂, less this stack's.", "check_against_measurements": "This method missed its check: for six elements, differences between mean shifts were 0.32 V off, where 0.25 was allowed and predicting no change gives 0.44. That supports a large change's direction, and not its size. The other quantities are unchecked. Measured with Y alone, in other stacks: −0.14 V for 0.1 nm of its oxide, and −0.22 V for 0.7 nm (Zheng et al., IEEE Transactions on Electron Devices, 2022). No measured shift was compared for Zr.", "limits": "There is no silicon channel, gate metal or fixed charge, and the layer was put at the interface by hand. The potentials have no explicit long-range electrostatics. PET-MAD's energies favour large dipoles more than r²SCAN's do, so it probably exaggerates differences between layers. The slab's free faces can set its gap. The melt's height is fixed by an assumed volume for each oxide, which the added thickness mostly repeats.", "note": "This is one small glass. Its step scatters from glass to glass by 0.6 to 1.2 V, depending on the layer, so only the mean of many is a prediction. A state's shares are as the DFT code divides it among the atoms, and another division would give other shares.", "zero_of_the_shifts": "The blank only adds HfO₂ to HfO₂, which should shift nothing, yet its vacuum step lies 0.26 ± 0.05 V from that of the stack with no layer, for an unknown cause. So the zero of these shifts is unsure by about that much, and those from the blank were mostly more negative than the measured ones.", "threshold_shift_of_all_cells_V": {"mean": -0.286, "standard_error": 0.068, "cells": 128, "mean_from_the_stack_with_no_layer": -0.021}, "r2SCAN": {"vacuum_step_hafnia_less_silica_eV": -0.927, "slab_gap_eV": 4.588, "highest_filled_state_shares": {"O": 0.95, "Si": 0.0, "Hf": 0.04, "Y": 0.0, "Zr": 0.0}, "lowest_empty_state_shares": {"O": 0.41, "Si": 0.0, "Hf": 0.54, "Y": 0.0, "Zr": 0.05}, "threshold_shift_V": -0.574, "largest_force_left_eV_per_angstrom": 0.065, "dopants": {"Y": {"effective_coordination_number": 4.95, "oxygen_bond_angstrom": 2.246, "share_of_its_oxygens_on_Si": 0.65, "share_of_its_oxygens_on_Hf": 0.4}, "Zr": {"effective_coordination_number": 5.82, "oxygen_bond_angstrom": 2.095, "share_of_its_oxygens_on_Si": 0.36, "share_of_its_oxygens_on_Hf": 0.64}}, "Si_O_Si_bridges": 39, "oxygens_on_one_Si": 18, "O_O_bonds": 0}, "structure_from_the_learned_potentials": {"cell_angstrom": [10.5, 10.5, 29.0], "elements": "O Si O O O O Si O O O Si O O O Si O O Si O Si O Si O O O Si O Si Si O Si Si O O O O Si O O O O O Si O O O O O Si Si Si Si O O O O O O O O Si O O Si Si Si O O Si O Si O O Hf O Hf Hf Hf Hf O Hf O Hf Hf O O Hf O Hf O Hf O Hf O O Hf O O O Hf O Hf O O O O O O O O O O Hf O O O O O O O O O O O Hf Hf Hf O Hf O O Hf O O O O Hf O Hf O Hf O O O Y O O Zr Y Zr O O O Y O O O O Zr O O O Zr O Y O", "tags": "0101000010011010010001010111010000100011110111101101010110111110100100111122112212211212121122221111122122211221212221111222122111121211122221211111111111111111111111", "positions_angstrom": [[2.121, 7.28, 5.15], [6.02, 8.538, 9.883], [10.264, 1.556, 7.885], [7.172, 4.772, 15.721], [2.691, 8.242, 7.64], [8.355, 8.876, 6.705], [4.831, 10.38, 6.034], [0.05, 10.174, 5.924], [8.037, 10.429, 15.967], [6.27, 8.581, 8.273], [0.687, 0.964, 6.662], [2.237, 9.362, 11.393], [1.087, 2.541, 10.066], [10.127, 7.461, 5.521], [1.9, 7.692, 11.308], [0.096, 8.623, 7.937], [5.405, 4.219, 6.3], [5.899, 5.458, 10.054], [1.073, 3.748, 7.49], [0.381, 2.865, 8.644], [3.674, 9.359, 5.456], [0.691, 3.258, 11.504], [3.021, 3.514, 5.627], [8.333, 7.921, 12.327], [0.8, 4.905, 5.166], [5.557, 4.393, 15.414], [4.485, 0.234, 16.232], [7.777, 0.602, 14.462], [0.868, 6.426, 5.734], [4.866, 4.855, 11.107], [1.425, 3.586, 5.915], [3.498, 0.993, 8.257], [4.831, 1.484, 5.56], [4.603, 10.494, 7.626], [6.98, 9.546, 10.744], [6.742, 6.724, 6.543], [9.913, 8.779, 6.475], [4.023, 2.496, 7.859], [3.343, 0.772, 9.854], [1.703, 4.41, 11.879], [8.39, 10.414, 13.067], [9.593, 3.58, 11.511], [6.857, 8.356, 6.787], [3.123, 6.881, 11.858], [0.628, 3.094, 15.138], [9.625, 3.897, 9.017], [7.326, 4.614, 10.155], [1.055, 6.288, 7.353], [1.652, 2.456, 14.129], [8.933, 4.537, 10.332], [1.317, 7.613, 8.243], [9.567, 6.783, 12.211], [0.813, 2.128, 5.512], [9.175, 5.905, 13.487], [2.126, 0.716, 7.404], [4.082, 0.438, 12.459], [2.168, 0.896, 14.574], [6.137, 9.443, 5.791], [9.576, 9.832, 10.909], [1.504, 7.326, 9.795], [3.686, 10.224, 11.078], [0.88, 2.062, 12.665], [2.692, 5.849, 14.3], [5.452, 5.758, 6.913], [8.253, 9.451, 11.708], [3.242, 7.932, 6.122], [4.287, 6.706, 6.307], [4.565, 9.074, 10.353], [4.372, 2.923, 6.316], [5.309, 5.519, 8.52], [1.514, 9.998, 15.209], [9.437, 6.033, 10.767], [6.211, 9.555, 18.009], [7.786, 5.796, 18.58], [2.582, 3.378, 21.829], [4.333, 4.792, 22.315], [4.41, 1.248, 14.462], [9.608, 3.217, 19.658], [4.332, 10.039, 22.328], [6.087, 5.904, 22.034], [6.088, 8.346, 19.73], [9.581, 3.374, 21.833], [0.832, 4.789, 22.315], [2.699, 8.319, 19.705], [7.962, 4.545, 20.177], [2.582, 0.652, 22.032], [9.564, 8.352, 19.762], [4.331, 8.665, 23.8], [7.87, 0.57, 18.47], [7.829, 3.416, 23.787], [4.264, 0.572, 18.357], [6.183, 0.158, 14.316], [9.583, 2.123, 23.416], [2.582, 8.626, 21.844], [4.329, 3.42, 23.785], [0.834, 10.038, 22.328], [6.202, 4.388, 18.345], [6.126, 1.585, 18.192], [0.747, 2.002, 19.865], [0.86, 5.904, 18.147], [2.47, 4.582, 18.238], [7.834, 4.79, 22.318], [0.832, 6.224, 23.845], [7.792, 9.783, 20.14], [4.333, 0.981, 23.845], [6.08, 3.38, 21.831], [6.08, 8.627, 21.845], [4.31, 4.462, 20.165], [7.83, 7.213, 20.071], [0.833, 0.98, 23.846], [0.835, 3.418, 23.785], [9.414, 1.888, 17.874], [2.583, 7.371, 23.424], [4.453, 9.773, 20.086], [7.838, 6.224, 23.848], [9.582, 0.647, 22.037], [6.085, 0.652, 22.034], [6.135, 6.925, 18.189], [0.738, 4.528, 20.141], [8.218, 2.11, 14.528], [0.8, 9.742, 20.184], [9.584, 5.902, 22.03], [9.581, 8.623, 21.843], [4.333, 6.225, 23.844], [6.075, 2.994, 19.749], [7.831, 10.037, 22.33], [6.083, 2.128, 23.415], [9.352, 7.088, 18.07], [2.507, 3.167, 19.672], [7.909, 1.981, 19.953], [4.52, 5.226, 16.397], [2.584, 2.128, 23.414], [2.627, 9.735, 18.325], [2.581, 5.904, 22.029], [0.899, 7.267, 19.64], [9.581, 4.558, 17.977], [6.105, 9.239, 15.985], [7.833, 0.978, 23.85], [9.584, 7.37, 23.424], [0.833, 8.665, 23.8], [6.084, 7.373, 23.426], [4.28, 1.994, 19.868], [7.828, 8.664, 23.801], [4.378, 7.194, 20.012], [9.155, 3.315, 15.994], [0.242, 9.529, 14.307], [9.516, 9.702, 18.257], [4.441, 5.648, 18.483], [0.439, 10.35, 12.349], [3.106, 7.015, 15.734], [0.738, 10.32, 16.56], [0.498, 7.617, 12.182], [7.706, 7.938, 15.568], [9.694, 8.498, 16.272], [0.889, 6.864, 16.403], [5.314, 2.791, 15.305], [5.047, 7.762, 15.29], [2.965, 7.05, 17.92], [0.917, 0.464, 18.497], [5.359, 5.059, 13.906], [6.252, 7.027, 10.422], [3.14, 2.993, 13.798], [3.512, 5.051, 12.667], [2.634, 8.894, 15.171], [7.15, 6.453, 14.146], [2.553, 1.732, 18.102]]}, "structure_after_r2SCAN": {"cell_angstrom": [10.5, 10.5, 29.0], "elements": "O Si O O O O Si O O O Si O O O Si O O Si O Si O Si O O O Si O Si Si O Si Si O O O O Si O O O O O Si O O O O O Si Si Si Si O O O O O O O O Si O O Si Si Si O O Si O Si O O Hf O Hf Hf Hf Hf O Hf O Hf Hf O O Hf O Hf O Hf O Hf O O Hf O O O Hf O Hf O O O O O O O O O O Hf O O O O O O O O O O O Hf Hf Hf O Hf O O Hf O O O O Hf O Hf O Hf O O O Y O O Zr Y Zr O O O Y O O O O Zr O O O Zr O Y O", "tags": "0101000010011010010001010111010000100011110111101101010110111110100100111122112212211212121122221111122122211221212221111222122111121211122221211111111111111111111111", "positions_angstrom": [[2.121, 7.28, 5.15], [6.05, 8.49, 9.872], [10.264, 1.556, 7.885], [7.352, 4.889, 15.413], [2.691, 8.242, 7.64], [8.355, 8.876, 6.705], [4.831, 10.38, 6.034], [0.05, 10.174, 5.924], [8.252, 10.545, 15.617], [6.27, 8.581, 8.273], [0.687, 0.964, 6.662], [2.285, 9.358, 11.315], [1.048, 2.472, 10.072], [10.127, 7.461, 5.521], [1.992, 7.679, 11.278], [0.096, 8.623, 7.937], [5.405, 4.219, 6.3], [5.942, 5.419, 10.011], [1.073, 3.748, 7.49], [0.381, 2.865, 8.644], [3.674, 9.359, 5.456], [0.742, 3.359, 11.454], [3.021, 3.514, 5.627], [8.494, 7.901, 12.229], [0.8, 4.905, 5.166], [5.757, 4.469, 15.115], [4.717, 0.25, 15.864], [8.02, 0.715, 14.12], [0.868, 6.426, 5.734], [4.899, 4.705, 10.959], [1.425, 3.586, 5.915], [3.498, 0.993, 8.257], [4.831, 1.484, 5.56], [4.603, 10.494, 7.626], [7.033, 9.476, 10.708], [6.742, 6.724, 6.543], [9.913, 8.779, 6.475], [4.023, 2.496, 7.859], [3.316, 0.768, 9.837], [1.743, 4.545, 11.664], [8.626, 10.488, 12.735], [9.632, 3.605, 11.483], [6.857, 8.356, 6.787], [3.296, 6.93, 11.73], [0.92, 3.297, 14.999], [9.636, 3.886, 8.989], [7.372, 4.611, 10.106], [1.055, 6.288, 7.353], [1.889, 2.58, 13.998], [8.968, 4.548, 10.297], [1.317, 7.613, 8.243], [9.711, 6.731, 12.147], [0.813, 2.128, 5.512], [9.286, 5.856, 13.412], [2.126, 0.716, 7.404], [4.187, 0.446, 12.322], [2.449, 1.069, 14.457], [6.137, 9.443, 5.791], [9.669, 9.655, 10.59], [1.527, 7.314, 9.781], [3.728, 10.188, 11.005], [1.014, 2.204, 12.61], [2.803, 5.832, 14.123], [5.452, 5.758, 6.913], [8.408, 9.381, 11.512], [3.242, 7.932, 6.122], [4.287, 6.706, 6.307], [4.602, 9.057, 10.28], [4.372, 2.923, 6.316], [5.309, 5.519, 8.52], [1.76, 10.087, 14.755], [9.503, 6.034, 10.684], [6.434, 9.609, 17.603], [8.006, 5.845, 18.152], [2.827, 3.393, 21.382], [4.577, 4.807, 21.868], [4.637, 1.337, 14.186], [9.841, 3.242, 19.207], [4.577, 10.054, 21.882], [6.332, 5.919, 21.588], [6.331, 8.383, 19.304], [9.826, 3.389, 21.386], [1.077, 4.805, 21.868], [2.93, 8.364, 19.275], [8.195, 4.567, 19.728], [2.827, 0.667, 21.586], [9.79, 8.4, 19.323], [4.576, 8.68, 23.354], [8.12, 0.63, 18.018], [8.073, 3.432, 23.341], [4.51, 0.613, 17.972], [6.429, 0.29, 13.949], [9.828, 2.138, 22.97], [2.826, 8.641, 21.398], [4.574, 3.435, 23.339], [1.078, 10.053, 21.882], [6.416, 4.439, 17.93], [6.361, 1.635, 17.766], [0.983, 2.032, 19.413], [1.076, 5.929, 17.743], [2.71, 4.649, 17.822], [8.079, 4.805, 21.872], [1.077, 6.239, 23.399], [8.036, 9.809, 19.694], [4.578, 0.996, 23.399], [6.324, 3.395, 21.384], [6.325, 8.642, 21.399], [4.541, 4.483, 19.737], [8.065, 7.24, 19.645], [1.078, 0.995, 23.4], [1.08, 3.434, 23.339], [9.637, 1.966, 17.427], [2.828, 7.386, 22.978], [4.692, 9.803, 19.661], [8.083, 6.239, 23.402], [9.827, 0.662, 21.591], [6.329, 0.667, 21.588], [6.363, 6.98, 17.766], [0.968, 4.561, 19.687], [8.496, 2.212, 14.135], [1.044, 9.773, 19.734], [9.828, 5.917, 21.584], [9.825, 8.638, 21.397], [4.577, 6.24, 23.398], [6.319, 3.028, 19.313], [8.076, 10.052, 21.884], [6.328, 2.143, 22.969], [9.574, 7.143, 17.641], [2.743, 3.201, 19.226], [8.156, 2.008, 19.52], [4.727, 5.342, 16.042], [2.828, 2.144, 22.968], [2.872, 9.788, 17.9], [2.826, 5.919, 21.583], [1.132, 7.303, 19.207], [9.806, 4.63, 17.549], [6.348, 9.328, 15.599], [8.078, 0.994, 23.404], [9.829, 7.385, 22.978], [1.078, 8.68, 23.354], [6.329, 7.388, 22.979], [4.516, 2.029, 19.454], [8.073, 8.679, 23.355], [4.614, 7.233, 19.61], [9.35, 3.539, 15.547], [0.516, 9.814, 13.765], [9.759, 9.757, 17.828], [4.671, 5.71, 18.102], [0.491, 10.638, 11.832], [3.316, 7.132, 15.389], [0.981, 10.24, 16.137], [0.648, 7.487, 12.183], [7.929, 8.047, 15.232], [9.954, 8.522, 15.875], [1.132, 6.968, 16.032], [5.542, 2.869, 15.051], [5.31, 7.843, 14.855], [3.217, 7.14, 17.514], [1.161, 0.499, 18.048], [5.519, 5.108, 13.607], [6.265, 6.981, 10.437], [3.344, 3.096, 13.522], [3.616, 5.054, 12.496], [2.849, 8.954, 14.639], [7.202, 6.591, 13.873], [2.801, 1.78, 17.66]]}, "run_times": ["melt and quench of 2 cells with the learned potential PET-MAD, 64 runs (166 atoms): 2,063 to 6,118 s each on 4 vCPUs (AMD EPYC, Intel Xeon).", "r²SCAN relaxation, 128 runs (166 atoms): 125 to 1,102 s each on 16 vCPUs (AMD EPYC, Intel Xeon).", "HSE06 single point, 4 runs (166 atoms): 423 to 1,475 s each on 16 vCPUs (AMD EPYC, Intel Xeon)."]}